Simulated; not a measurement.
{"formula": "CaFeCoC2", "space_group": "I-4m2", "property": "magnetic ground state among collinear orders", "method": {"name": "r²SCAN", "program": "dft", "known_error": "On metals of V to Ni other than oxides and halides in our tests, it told rightly whether a magnet has a net moment or is an antiferromagnet in 82 of 96, made strong magnets' net moments 14% too large on average, and gave moments to 13 of 22 that have no magnetic order. Its competing phases and elements may have used any of our builds. Put on one zero, their energies agreed within 0.13 meV per atom in nine of ten, but about one magnetic run in fifty ended in another state."}, "notes": ["r²SCAN puts the magnetic metals Cr, Fe and Co too low in energy beside many of their compounds, so one that has been made can seem unstable, most of all where that element is among its competing phases."], "values": {"magnetic_order": "none", "kind_of_order_is_decided_in_this_method": true, "net_moment_μB_per_formula_unit": 0.0}, "structure": {"cell": {"a": 3.397, "c": 9.965}, "sites": [["Ca", "2a", 0, 0, 0], ["Fe", "2c", 0, 0.5, 0.25], ["Co", "2d", 0, 0.5, 0.75], ["C", "4e", 0, 0, 0.3359]], "relaxed_in": "r²SCAN", "starting_structure": "a calculated one from the Alexandria database"}, "ground_state": {"method": "r²SCAN", "program": "dft", "energy_above_hull_meV_per_atom": 213}, "notes_on_the_results": {"notes": ["No lower state came from starting with parallel or opposed spins. The first, coarse run had moments, which died in the relaxation."]}}